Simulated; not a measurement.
{"formula": "Hf0.952Pt0.048Se2", "space_group": "P-3m1", "property": "random alloy", "of": {"alloy": "Hf1-xPtxSe2", "x": 0.048}, "method": {"name": "r²SCAN+rVV10 on a special quasirandom cell of 63 atoms, at 0 K and without the entropy of mixing; the gap is HSE06's without spin–orbit coupling, from that cell's highest filled level to its lowest empty one", "program": "The DFT code, and icet 4.0 for the arrangement", "known_error": "In our tests on nine compounds of Pd, Pt or Ir without moments, none an oxide, fluoride or chloride, HSE06 missed the measured gap by 0.3 eV on average, either way."}, "notes": ["The gap is that of one small arrangement, whose outermost levels may lie on a few atoms, so it can differ in a larger cell.", "In our tests two codes' mixing energies differed by up to 1.3 meV per atom, which here would be 0.09 eV in the interaction parameter.", "Spin–orbit coupling is left out, which may narrow the gap.", "The cell holds a single Pt atom, so it shows an isolated impurity and no clusters.", "The distances are means over each shared site's 6 nearest atoms.", "The formation energy is relative to hcp Hf, fcc Pt and trigonal Se.", "Our list of phases has no other structure of this formula, so none was compared."], "values": {"band_gap_eV": 1.19, "mixing_energy_meV_per_atom": 12.0, "interaction_parameter_eV_per_shared_site": 0.797, "formation_energy_eV_per_atom": -1.481, "density_g_per_cm3": 7.44, "volume_Å3_per_atom": 25.08, "volume_above_vegards_law_percent": 0.2, "mean_nearest_neighbour_distances_Å": {"Hf–Se": 2.67, "Pt–Se": 2.56}}, "structure": {"cell": {"a": 3.742, "c": 6.206}, "sites": [[{"Hf": 0.952, "Pt": 0.048}, "1a", 0, 0, 0], ["Se", "2d", "1/3", "2/3", 0.2508]], "relaxed_in": "r²SCAN+rVV10", "starting_structure": "one between the relaxed HfSe2 and PtSe2, both begun in the structure of HfSe2, which is a calculated one from the Materials Project"}, "ground_state": {"method": "r²SCAN+rVV10", "program": "dft", "energy_above_hull_meV_per_atom": 12}, "notes_on_the_results": {"notes": ["Neither end member was found to have moments, and the cell was calculated without spin. Another cell, which was started with parallel spins on Pt, gave a mixing energy of 12.0 meV per atom, at x = 0.0476.", "The structure is the supercell's average, in HfSe2's symmetry, and the atoms lie up to 0.11 Å from its sites. A learned potential took the relaxation's first steps, and DFT finished it."]}, "run_times": {"this_property": ["r²SCAN+rVV10 single point, 8 runs (3 atoms): from 4 s (196 k-points) to 8 s (700 k-points, spin-polarised, light settings) on 4 vCPUs, summing to 46 s.", "r²SCAN+rVV10 single point, 2 runs (63 atoms, 80 k-points): 4.2 to 5.5 min each on 16 vCPUs (AMD EPYC).", "r²SCAN+rVV10 relaxation, 6 runs (3 atoms): from 5 s (245 k-points, 4 steps) to 17 s (600 k-points, 3 steps) on 4 vCPUs, summing to 61 s.", "r²SCAN+rVV10 relaxation, 2 runs (6 steps): 15 s (3 atoms, 3,888 k-points) and 6.2 min (63 atoms, 36 k-points) on 16 vCPUs (AMD EPYC).", "r²SCAN+rVV10 relaxation, 2 runs (63 atoms, 36 k-points, spin-polarised, 6 steps): 6.7 to 7.3 min each on 32 vCPUs (AMD EPYC).", "r²SCAN+rVV10 single point with band energies, 5 runs (3 atoms): from 6 s (320 k-points, bands at 30 k-points) to 12 s (320 k-points, bands at 207 k-points) on 4 vCPUs, summing to 43 s.", "r²SCAN+rVV10 single point with band energies, 4 runs: from 9 s (3 atoms, 864 k-points, bands at 1,251 k-points) to 8.6 min (63 atoms, 18 k-points, bands at 75 k-points) on 16 vCPUs (AMD EPYC), summing to 19 min.", "r²SCAN+rVV10+SOC single point with band energies (3 atoms, 196 k-points, bands at 10 k-points): 5 s on 4 vCPUs (AMD EPYC).", "r²SCAN+rVV10+SOC single point with band energies (3 atoms, 196 k-points, with a search for the band edges over many further k-points): 3 s on 16 vCPUs (AMD EPYC).", "The learned potential PET-MAD, first guess at the structure, which DFT may not use (3 atoms): 11 s on 4 vCPUs (AMD EPYC).", "The learned potential PET-OMat, relaxations of the shaken end members, with the choice of their supercell (63 atoms): 22 s on 4 vCPUs (AMD EPYC).", "icet and the learned potential PET-OMat, search for a special quasirandom structure, and its relaxation to start DFT from (63 atoms): 38 s on 4 vCPUs (AMD EPYC).", "HSE06 single point with band energies (63 atoms, 4 k-points, bands at 3 k-points): 6.6 min on 32 vCPUs (AMD EPYC).", "HSE06 single point (63 atoms, 4 k-points): 33 min on 32 vCPUs (AMD EPYC).", "Together these used 38 vCPU-hours.", "Of these, the runs added for a random alloy's supercell (methods run: r²SCAN+rVV10, a learned potential, HSE06) used 38 vCPU-hours.", "A calculation may also rest on runs that weren't added for it.", "Its runs, timed or not, include those on its pure end members."]}}